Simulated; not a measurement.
{"formula": "MgAg4Sb2", "space_group": "R-3m", "property": "electric field gradients and quadrupole couplings", "method": {"name": "r²SCAN", "program": "dft", "known_error": "In our tests on 74 crystals, 83 quadrupole couplings of various elements lay typically 10% from the measured ones, and within 25% four times in five, though small ones can be far off."}, "notes": ["The gradients are for atoms at rest. Vzz is the tensor's principal value of largest size. A coupling is the size of eQVzz/h, for the isotope's tabulated quadrupole moment Q (Stone, IAEA, INDC(NDS)-0833, 2021). A site's number counts its element's sites in the structure's order.", "Spin–orbit coupling is left out, which can move the gradients at and beside Sb. In our tests it moved some heavy elements' by next to nothing, and Bi's in Bi₂Se₃ by over half."], "caution": "Some of these results are doubtful; see the notes after them.", "values": {"sites": {"Mg": {"Vzz_1e21_V_per_m2": 0.18, "asymmetry": 0.0, "isotope": "25Mg", "quadrupole_coupling_size_MHz": 0.881, "highest_NQR_line_MHz": 0.264}, "Ag1": {"Vzz_1e21_V_per_m2": 0.02}, "Ag2": {"Vzz_1e21_V_per_m2": 5.97, "asymmetry": 0.0}, "Sb": {"Vzz_1e21_V_per_m2": 6.22, "asymmetry": 0.0, "Vzz_axis": "along c (towards a neighbouring Ag)", "isotope": "121Sb", "quadrupole_coupling_size_MHz": 81.6, "highest_NQR_line_MHz": 24.5}}}, "structure": {"cell": {"a": 4.707, "c": 22.99}, "sites": [["Mg", "3a", 0, 0, 0], ["Ag", "6c", 0, 0, 0.1434], ["Ag", "6c", 0, 0, 0.4366], ["Sb", "6c", 0, 0, 0.2686]], "relaxed_in": "r²SCAN", "starting_structure": "a guess, made by putting other elements into another crystal's structure, and relaxing or resizing it with learned potentials"}, "ground_state": {"method": "r²SCAN", "program": "dft", "energy_above_hull_meV_per_atom": 87, "magnetic_order": "none"}, "notes_on_the_results": {"notes": ["At Sb, a coarser mesh of k-points changes the gradient by 8%.", "By Löwdin's projections, Sb's p orbital along the axis of Vzz holds 1.35 electrons, and the two across it 1.45 each on average. These counts move charge from anions to cations, so they compare only between sites with like neighbours, and to about 0.03 electron. In our tests an imbalance of under 0.2 electron followed the gradient poorly.", "At Mg, Ag1 and Ag2, a coarser mesh of k-points may change the gradient by up to a quarter, or by 0.04 × 10²¹ V/m² where it is small.", "At Ag1 the asymmetry comes out as 0.00. Only Vzz is given as a value, and it shows only that the gradient is near zero, since in a metal so small a one may be mostly the k-mesh's noise."]}, "run_times": {"this_property": ["r²SCAN single point with electric field gradients (7 atoms, 2,916 k-points): 13 s on 16 vCPUs (AMD EPYC).", "r²SCAN single point with electric field gradients (7 atoms, 1,372 k-points): 28 s on 4 vCPUs (AMD EPYC).", "r²SCAN single point (7 atoms, 784 k-points): 20 s on 4 vCPUs (AMD EPYC).", "Together these used 6.7 vCPU-minutes."]}}